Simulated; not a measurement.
{"formula": "SrLaMg4Pt2", "space_group": "Amm2", "property": "optical response and colour of a metal", "method": {"name": "r²SCAN", "program": "dft", "known_error": "In our tests on 21 metals, its reflectance near 633 nm missed the measured one by 4 percentage points in the median, but by 19 to 28 in copper, TiN and AuAl₂, and in an earlier test by 38 in VN."}, "notes": ["The spectrum is that of independent particles, without local fields or spin–orbit coupling. The free electrons' damping isn't calculated, but taken as 0.1 eV. The transitions between bands are smeared by 0.1 eV, and their lifetimes, which would smooth peaks and dips, are left out.", "A reflectance is a flat surface's at normal incidence, and the colour is that of its mirror reflection in daylight. They and ε are means over polarisations. The film is free-standing and has that mean ε, and the sunlight is AM1.5G. The sphere is far smaller than the wavelength, and a value for a range is a mean over photon energy.", "r²SCAN misplaces the f levels of La, so the transitions from or to them are unreliable.", "The lowest plasmon is taken as the first energy at which ε₁ rises through zero with an ε₂ under 2, or under 5 if that zero is sharp. The strongest peak of energy loss can lie far higher. Over 8 eV ε₁ often grazes zero, so the plasmon can be many eV wide, and another zero could have counted. Its energy hasn't been tested against measurement."], "structure": {"cell": {"a": 8.274, "b": 4.293, "c": 10.79}, "sites": [["Sr", "2a", 0, 0, 0], ["La", "2b", 0.5, 0, 0.1159], ["Mg", "4c", 0.191, 0, 0.7184], ["Mg", "4c", 0.3064, 0, 0.3962], ["Pt", "2a", 0, 0, 0.2827], ["Pt", "2b", 0.5, 0, 0.8281]], "relaxed_in": "r²SCAN", "starting_structure": "a calculated one from the Open Quantum Materials Database"}, "values": {"unscreened_plasma_energy_of_free_electrons_eV": 3.13, "least_unscreened_plasma_energy_over_polarisations_eV": 2.31, "polarisation_of_plasmon_and_onset": "along b", "lowest_plasmon_eV": 10.25, "interband_onset_eV": null, "reflectance_percent": {"450 nm": 52, "550 nm": 59, "633 nm": 60, "650 nm": 59}, "permittivity_at_633_nm": {"ε1": -6.5, "ε2": 17}, "interband_ε2": {"0.5 eV": 84, "0.75 eV": 48, "1 eV": 34, "1.25 eV": 25, "1.5 eV": 19, "2 eV": 16, "3 eV": 8.8, "5 eV": 4.1}, "plasmonic_quality_−ε1/ε2_at_633_nm": 0.38, "colour_CIELAB": {"L*": 81, "a*": -1, "b*": 6, "C*": 6}, "sunlight_absorbed_by_an_opaque_piece_percent": 38, "daylight_through_a_10_nm_film_percent": 32, "width_of_hyperbolic_range_eV": 0.0, "absorption_of_a_small_sphere_in_water_um2_per_um3": {"400 to 700 nm": 23, "700 to 1350 nm": 6.1}, "mean_interband_ε2_from_800_to_2500_nm": 39}, "ground_state": {"method": "r²SCAN", "program": "dft", "energy_above_hull_meV_per_atom": 11, "magnetic_order": "none"}, "notes_on_the_results": {"notes": ["The free electrons' plasma energy is 3.13 eV (3.1 along a, 3.8 along b and 2.3 along c). The plasmon is given for light polarised along b, where the crystal conducts best. With the transitions between bands, the lowest plasmon lies at 10.25 eV, where that polarisation's ε₁ rises through zero and ε₂, with the free electrons' part, is 1.1. By axis, the lowest plasmons are: 7.93 eV along a, none under 8 eV along b and none under 8 eV (a zero at 3.59 eV is too damped) along c.", "For light polarised along b, the ε₂ of the transitions between bands is already over 1 at 0.3 eV, the lowest energy that is looked at, so no onset is given. A clear window, in which it stays under 1 just above the plasmon, is looked for only where the plasmon lies under 5 eV.", "At 633 nm, depending on the polarisation, it reflects 59% along a, 63% along b and 56% along c, a contrast of 7 points.", "The absorption of a small sphere of it in water has no strong, clear peak between 0.5 and 5 eV, but rises to 99 μm² per μm³ by 5 eV. The sphere's plasmon needs ε₁ near −3.5 and a small ε₂."]}, "run_times": {"this_property": ["r²SCAN single point with independent-particle optics (8 atoms, 320 k-points, 80-point k-mesh for the optics, 131 bands, k·p interpolation between the k-points): 92 s on 4 vCPUs (AMD EPYC)."]}}